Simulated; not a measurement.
{"formula": "MgAlTiS4", "space_group": "Imma", "property": "band gap", "method": {"name": "HSE06, without phonons or spin–orbit coupling", "program": "dft", "known_error": "In our tests on 44 magnetic insulators of 3d metals, HSE06 missed the measured gap, mostly an edge of absorption, by 0.7 eV on average, and was usually too wide."}, "notes": ["HSE06 can hold up moments and open a false gap in a compound that is really a metal, as many with one d electron or a mixed valence are.", "Coordinates of k are in the reciprocal axes of the conventional cell.", "The remaining notes are on the crystal's structure and ground state.", "r²SCAN can choose the wrong magnetic order, or give one to a crystal that really has none."], "caution": "The crystal's structure or ground state is in some doubt; see the notes after the results.", "values": {"band_gap_eV": 1.7, "gap_type": "indirect", "valence_top_at": "zone-boundary point k = (0, 0, 1)", "conduction_bottom_at": "Γ", "least_direct_gap_eV": 1.83, "least_direct_gap_at": "zone-boundary point k = (0, 0, 1)", "sizes_of_the_largest_moments_within_atomic_spheres_μB": {"Ti": 0.8}}, "structure": {"cell": {"a": 7.211, "b": 7.231, "c": 10.476}, "sites": [["Mg", "4e", 0, 0.25, 0.6233], ["Al", "4a", 0, 0, 0], ["Ti", "4c", 0.25, 0.25, 0.25], ["S", "8h", 0, 0.0132, 0.2331], ["S", "8i", 0.226, 0.25, 0.0108]], "relaxed_in": "r²SCAN", "starting_structure": "a calculated one from the Materials Project"}, "ground_state": {"method": "r²SCAN", "program": "dft", "energy_above_hull_meV_per_atom": 63, "band_gap_eV": 0.09, "magnetic_order": "antiferromagnetic"}, "notes_on_the_results": {"notes": ["The remaining notes are on the crystal's structure and ground state.", "Calculated moments can open a gap as narrow as this crystal's in one that is really a metal, as r²SCAN's do in TaSe₂, though a real gap may also be wider."]}, "run_times": {"this_property": ["HSE06 single point with band energies, 2 runs (14 atoms, 3×3×3 k-mesh, spin-polarised): 38 s (bands at 4 k-points) and 45 s (bands at 6 k-points) on 16 vCPUs (AMD EPYC)."]}}